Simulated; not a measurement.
{"formula": "CuGa3As2Te2", "space_group": "P-4m2", "property": "lattice thermal conductivity", "of": {"temperature_K": 300}, "method": {"name": "the phonons' Boltzmann equation with three-phonon, four-phonon and isotope scattering, and wave-like tunnelling between branches, on forces from r²SCAN+rVV10", "program": "The DFT code, phono3py 4.13 and FourPhonon 1.3, with our own scripts for the force constants", "known_error": "In our test of r²SCAN near 300 K on 44 crystals that are bonded in three dimensions, it lay typically 13% above single crystals' measured values and 50% above polycrystals', and one in ten was off by a factor of 2."}, "notes": ["The crystal is taken as perfectly ordered, and any mixing of its elements on one kind of site, as in a solid solution, would usually lower the conductivity, and greatly if their masses differ widely.", "The conductivity is a mean over directions, for the perfect lattice as it is at 0 K, whether or not that survives to this temperature.", "The force constants were fitted to the forces in 140 randomly displaced supercells, with Born charges found by perturbation theory with r²SCAN.", "The strongest bonds set the cubic forces' share, which says little of a loosely held atom.", "The carriers' medians are weighted by the heat that each mode carries, and that of the free path needn't be the product of the other two. These medians follow whichever modes still carry the heat, so more scattering can raise them.", "Branches are counted from the lowest at each wavevector.", "The phonons' mesh has 1,445 wavevectors, and a listed mode's share of the heat is that of all its equivalent wavevectors together. The modes nearest Γ also stand for the longer waves that the mesh misses, so their shares, and those of the lowest frequencies, depend on the mesh.", "The grains' walls are taken to scatter every phonon. The values by axis within one grain have the bulk crystal's tunnelling.", "An element's sites are numbered in the order in which the structure lists them.", "Wavevectors q are in the reciprocal axes of the conventional cell.", "The values leave out spin–orbit coupling.", "The remaining notes are on the crystal's structure and ground state.", "r²SCAN+rVV10 puts Cu's and Ag's filled d levels too high, so such a compound's gap is typically 0.6 to 1.1 eV too narrow, and can close.", "With spin–orbit coupling a gap in r²SCAN+rVV10 is usually too narrow, so it needn't be nearer the real one than the gap without."], "values": {"conductivity_W_per_m_K": 14, "conductivity_by_axis_W_per_m_K": {"a": 16, "b": 16, "c": 9.8}, "isotopically_pure_conductivity_W_per_m_K": 14, "conductivity_in_100_nm_grains_W_per_m_K": 6.5, "conductivity_by_axis_within_one_100_nm_grain_W_per_m_K": {"a": 7.8, "b": 7.8, "c": 3.9}, "frequency_below_which_heat_is_carried_in_100_nm_grains_cm-1": {"50%": 64, "90%": 121}, "percent_of_heat_by_the_lowest_three_branches_in_100_nm_grains": 40, "lattice_thermal_diffusivity_mm2_per_s": 8.6, "isochoric_heat_capacity_MJ_per_m3_K": 1.59, "heat_carriers": {"median_free_path_nm": 98, "median_speed_km_per_s": 2.1, "median_lifetime_ps": 50, "percent_of_heat_capacity_that_carries_half_the_heat": 1.8}, "frequency_below_which_heat_is_carried_cm-1": {"50%": 45, "90%": 100}, "percent_of_heat_by_frequency_cm-1": {"0 to 20": 15, "20 to 40": 28, "40 to 60": 24, "60 to 80": 14, "80 to 100": 10, "100 to 120": 4, "120 to 140": 2, "over 140": 3}, "percent_of_heat_by_branch": {"1": 23, "2": 20, "3": 18, "4": 8, "5": 6, "6": 4, "7 to 24": 21}, "modes_that_carry_the_most_heat": [{"branch": 3, "at": "q = (1/17, 0, 0)", "equivalent_wavevectors": 4, "frequency_cm-1": 22, "speed_km_per_s": 4.4, "lifetime_ps": 270, "percent_of_heat": 3.9}, {"branch": 3, "at": "q = (1/17, 0, 1/5)", "equivalent_wavevectors": 8, "frequency_cm-1": 34, "speed_km_per_s": 4.5, "lifetime_ps": 110, "percent_of_heat": 3.0}, {"branch": 1, "at": "q = (1/17, 0, 0)", "equivalent_wavevectors": 4, "frequency_cm-1": 9, "speed_km_per_s": 2.0, "lifetime_ps": 1000, "percent_of_heat": 2.8}, {"branch": 1, "at": "q = (1/17, 0, 1/5)", "equivalent_wavevectors": 8, "frequency_cm-1": 16, "speed_km_per_s": 2.1, "lifetime_ps": 310, "percent_of_heat": 2.0}, {"branch": 2, "at": "q = (1/17, 0, 0)", "equivalent_wavevectors": 4, "frequency_cm-1": 14, "speed_km_per_s": 2.8, "lifetime_ps": 340, "percent_of_heat": 1.9}, {"branch": 2, "at": "q = (1/17, 0, 1/5)", "equivalent_wavevectors": 8, "frequency_cm-1": 18, "speed_km_per_s": 2.3, "lifetime_ps": 240, "percent_of_heat": 1.8}, {"branch": 1, "at": "q = (1/17, 1/17, 1/5)", "equivalent_wavevectors": 8, "frequency_cm-1": 17, "speed_km_per_s": 2.0, "lifetime_ps": 360, "percent_of_heat": 1.7}, {"branch": 3, "at": "q = (1/17, 1/17, 0)", "equivalent_wavevectors": 4, "frequency_cm-1": 28, "speed_km_per_s": 4.0, "lifetime_ps": 160, "percent_of_heat": 1.7}], "heat_capacity_weighted_anharmonic_linewidth_percent_of_frequency": 0.7, "cubic_forces_at_classical_thermal_displacements_percent_of_harmonic": 18, "four_phonon_percent_of_heat_carrying_phonons_scattering": 13, "tunnelling_percent_of_conductivity": 0}, "structure": {"cell": {"a": 4.098, "c": 11.733}, "sites": [["Cu", "1a", 0, 0, 0], ["Ga", "1d", 0, 0, 0.5], ["Ga", "2f", 0.5, 0.5, 0.2653], ["As", "2g", 0, 0.5, 0.3822], ["Te", "2g", 0, 0.5, 0.8742]], "relaxed_in": "r²SCAN+rVV10", "starting_structure": "a calculated one, made by putting other elements into a structure from the Materials Project or the Crystallography Open Database and relaxing it with the learned potential PET-OMat"}, "ground_state": {"method": "r²SCAN+rVV10", "program": "dft", "energy_above_hull_meV_per_atom": 16, "magnetic_order": "none"}, "notes_on_the_results": {"notes": ["The conductivity would be 16% higher without four-phonon scattering, and 3% lower in the relaxation-time approximation.", "Our own correction for the longest sound waves, which phono3py's mesh samples poorly, gives 10% of the conductivity.", "By the fitted force constants, the lowest optical mode at Γ is 50 cm⁻¹, moving the atoms mostly perpendicular to c, with 47% of its kinetic energy on Te, 29% on Cu, 14% on Ga and 10% on As; and the lowest mode of the waves that double the cell, at Z, is 35 cm⁻¹, moving the atoms mostly perpendicular to c, with 40% of its kinetic energy on Te, 34% on Ga (23% on Ga2 and 11% on Ga1) and 20% on As. Under 40 cm⁻¹ the fit can be off by tens of cm⁻¹, and can hide a weak instability.", "A separate calculation of its harmonic spectrum, by frozen waves, found no imaginary mode at its own wavevectors."]}, "run_times": {"this_property": ["Drawing of randomly displaced supercells: 1 s on 4 vCPUs (AMD EPYC).", "r²SCAN+rVV10 single point, 144 runs: from 16 s (32 atoms, 18 k-points) to 84 s (40 atoms, 24 k-points) on 16 vCPUs, summing to 72 min.", "r²SCAN DFPT permittivity and Born charges with their ground state (8 atoms, 196 k-points, further k-points of its own for the field's response): 2.9 min on 4 vCPUs (AMD EPYC 9R45).", "phono3py and FourPhonon, phonon Boltzmann transport with three-phonon scattering and randomly sampled four-phonon processes, after a fit of force constants to given forces (8 atoms, 1,445 three-phonon q-points): 2.8 min on 16 vCPUs (Intel Xeon).", "Together these used 20 vCPU-hours."]}}